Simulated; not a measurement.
{"formula": "NiH2F6", "space_group": "C2/c", "property": "magnetic ground state among collinear orders", "method": {"name": "r²SCAN+U (U = 2.4 eV on Ni)", "program": "dft", "known_error": "On oxides and halides with a U in our tests, it told rightly whether a magnet has a net moment or is an antiferromagnet in 158 of 184, missed measured ordered moments by 0.3 μB on average, and gave an order to 10 of 11 that really have none. Its competing phases and elements may have used any of our builds. Put on one zero, their energies agreed within 0.13 meV per atom in nine of ten, but about one magnetic run in fifty ended in another state."}, "notes": ["The moments are spins alone, and a site's is that within a sphere whose radius is about 0.4 of its atom's shortest bond.", "In our tests on five chlorides and bromides, the gap in r²SCAN with a U was up to 1.5 eV too narrow. We have tested no fluoride, whose gap may be several eV too narrow."], "caution": "Some of these results are doubtful; see the notes after them.", "structure": {"cell": {"a": 8.236, "b": 8.654, "c": 5.579, "beta": 107.62}, "sites": [["Ni", "4e", 0, 0.0803, 0.25], ["H", "8f", 0.2476, 0.1873, 0.7304], ["F", "8f", 0.0743, 0.4586, 0.5595], ["F", "8f", 0.1276, 0.0827, 0.6182], ["F", "8f", 0.1664, 0.2326, 0.1819]], "relaxed_in": "r²SCAN+U (U = 2.4 eV on Ni)", "starting_structure": "a calculated one from the Alexandria database"}, "values": {"magnetic_order": "antiferromagnetic", "kind_of_order_is_decided_in_this_method": true, "net_moment_μB_per_formula_unit": 0.0, "site_moments_μB": {"Ni": [1.76, -1.76]}, "list_of_orders": [{"order": "the ground state's order (spins opposed in all of the Ni–Ni pairs at 3.11 Å, all at 5.14 Å and none at 5.98 Å)", "energy_meV_per_magnetic_atom": -2.7}, {"order": "spins opposed in all of the Ni–Ni pairs at 3.11 Å, half at 5.14 Å and half at 5.98 Å", "energy_meV_per_magnetic_atom": -2.2}, {"order": "spins opposed in half of the Ni–Ni pairs at 3.11 Å, all at 5.14 Å and half at 5.98 Å", "energy_meV_per_magnetic_atom": -2.0}, {"order": "spins opposed in all of the Ni–Ni pairs at 3.11 Å, none at 5.14 Å and all at 5.98 Å", "energy_meV_per_magnetic_atom": -1.8}, {"order": "parallel spins", "energy_meV_per_magnetic_atom": 0}]}, "ground_state": {"method": "r²SCAN+U", "program": "dft", "energy_above_hull_meV_per_atom": 69}, "notes_on_the_results": {"notes": ["By their coarse meshes of k-points, the list's energies can be several meV off.", "Spins are opposed in all of the Ni–Ni pairs at 3.12 Å. The spins form alternating (001) layers, 2.7 Å apart.", "This is the lowest state found from 11 collinear starts. The list's distances and energies, per Ni, are from rougher runs with fewer k-points, on the structure relaxed from parallel spins. With the two compared states relaxed and with the full k-points, this state lies 2.8 meV per Ni below parallel spins. The list leaves out further states, from −1.5 up."]}}